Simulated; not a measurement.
{"formula": "HfAgAuZn", "space_group": "F-43m", "property": "plasma frequency and Fermi velocity", "method": {"name": "r²SCAN", "program": "The DFT code and BoltzTraP2 26.3.1", "known_error": "In our tests on 28 metals, its plasma frequencies missed the measured ones by 13% in the median and were mostly too high, most of all in the magnets Fe and FeSn, at 1.7 and 2.6 times the measured."}, "notes": ["BoltzTraP2 interpolated the bands from 256 irreducible k-points. The sums over the Fermi surface are at 300 K, without spin–orbit coupling. The plasma frequency is Drude's, unscreened. All electrons are taken to have one mean free path λ, which isn't calculated. Correlations that make electrons heavier are left out."], "structure": {"cell": {"a": 6.508}, "sites": [["Hf", "4a", 0, 0, 0], ["Ag", "4b", 0.5, 0.5, 0.5], ["Au", "4c", 0.25, 0.25, 0.25], ["Zn", "4d", 0.75, 0.75, 0.75]], "relaxed_in": "r²SCAN", "starting_structure": "a calculated one from the Open Quantum Materials Database"}, "values": {"plasma_frequency_eV": 4.59, "rms_fermi_velocity_1e5_m_per_s": 5.9, "resistivity_times_mean_free_path_1e-16_ohm_m2": 14.7}, "ground_state": {"method": "r²SCAN", "program": "dft", "energy_above_hull_meV_per_atom": 114, "magnetic_order": "none"}, "notes_on_the_results": {"notes": ["On their own k-mesh, these sums have 0.40 states per eV and atom at the Fermi level."]}, "run_times": {"this_property": ["r²SCAN single point with band energies, 5 runs (4 atoms, 9×9×9 k-mesh): from 10 s (bands at 45 k-points) to 27 s (bands at 320 k-points) on 4 vCPUs (Intel Xeon), summing to 89 s.", "BoltzTraP2, band interpolation and Boltzmann transport, 3 runs (4 atoms, 4 bands): from 8 s (45 irreducible k-points) to 11 s (256 irreducible k-points) on 4 vCPUs (Intel Xeon), summing to 28 s.", "Together these used 7.8 vCPU-minutes."]}}